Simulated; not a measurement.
{"formula": "SrPb2I6", "space_group": "C2/m", "property": "refractive index and optical absorption", "method": {"name": "r²SCAN with spin–orbit coupling, by independent particles, with the shift that would give HSE06's gap without the coupling, and without excitons, local fields or phonons", "program": "dft", "known_error": "In our tests it missed 15 measured gaps of compounds of Tl, Pb or Bi by 0.4 eV on average, mostly too low, and eight refractive indices were 4% too high."}, "notes": ["Each transition is smeared by 0.1 eV, which limits how well an onset is placed.", "Local fields would lower the index and the absorption most for light polarised perpendicular to its layers. In our tests on four layered semiconductors, that index less the one within the layers was 0.2 to 0.6 too high, so a large birefringence may be half the real one, and a small one many times too small or of the wrong sign.", "If this is a halide perovskite, its gap with the coupling is far too narrow: in our tests by 0.5 eV with germanium, and in static cubic cells by 1.1 to 2.1 with tin and 1.5 with lead.", "The remaining notes are on the crystal's structure and ground state.", "Without spin–orbit coupling, the gap in r²SCAN+rVV10 of a halide of Tl or Pb is typically about 10% too narrow.", "With spin–orbit coupling a gap in r²SCAN+rVV10 is usually too narrow, so it needn't be nearer the real one than the gap without."], "structure": {"cell": {"a": 19.399, "b": 4.63, "c": 8.84, "beta": 99.12}, "sites": [["Sr", "2a", 0, 0, 0], ["Pb", "4i", 0.3324, 0, 0.6629], ["I", "4i", 0.171, 0, 0.0819], ["I", "4i", 0.1636, 0, 0.5928], ["I", "4i", 0.501, 0, 0.7398]], "relaxed_in": "r²SCAN+rVV10", "starting_structure": "a calculated one from the Alexandria database"}, "values": {"refractive_index_at_long_wavelengths": 2.32, "electronic_permittivity": 5.37, "refractive_index_at_589_nm": 2.54, "refractive_index_at_589_nm_by_polarisation": {"at 37° from c": 2.47, "at 46° from a": 2.55, "along b": 2.61}, "birefringence_at_long_wavelengths": 0.074, "birefringence_at_589_nm": 0.137, "abbe_number": null, "onset_of_direct_absorption_at_1_per_μm_eV": 2.67, "onset_above_band_gap_eV": 0.03, "onset_of_direct_absorption_at_10_per_μm_eV": 3.03, "direct_absorption_at_589_nm_per_μm": 0, "efficiency_of_an_ideal_solar_cell_0.5_μm_thick_by_direct_absorption_percent": 9.2}, "ground_state": {"method": "r²SCAN+rVV10", "program": "dft", "energy_above_hull_meV_per_atom": 6, "magnetic_order": "none"}, "notes_on_the_results": {"notes": ["Every transition is moved up by 0.34 eV, which without the coupling would make the least direct gap 3.47 eV, as in HSE06. The coupling narrows r²SCAN's least direct gap by 0.79 eV, to 2.34 eV, which the shift makes 2.67 eV. It narrows r²SCAN's band gap by 0.77 eV, and the same change turns the 3.41 eV in HSE06 into 2.65 eV.", "All polarisations reach 1 per μm together, at 2.67 eV.", "Up to 10 eV, the mean ε₂, smoothed by 0.1 eV, has peaks of 7.4 at 3.7 eV, 7.0 at 5.2 eV and 4.0 at 8.1 eV.", "The mean index rises by 0.2973 from 656 to 486 nm, for an Abbe number of 5.2, which doesn't count, since the crystal absorbs at or near those wavelengths.", "Sunlight (AM1.5G) offers 4.5 mA/cm² above the band gap of 2.65 eV, of which a film 500 nm thick on a mirror, with no reflection at its front, absorbs 4.3. With only the radiative loss of a perfect absorber with that gap, a film's efficiency would be 9.2%.", "Without the coupling, by the same functional and shift, absorption would reach 1 per μm at 3.49 eV, which is 0.08 eV above its band gap of 3.41 eV; the spread between polarisations would be 0.33 eV; the index at 589 nm would be 2.38; the Abbe number would be 11.8; a film's efficiency would be 1.2%."]}, "run_times": {"this_property": ["r²SCAN single point, 2 runs (9 atoms): 11 s (25 k-points) and 29 s (120 k-points) on 4 vCPUs (Intel Xeon).", "r²SCAN single point with band energies (9 atoms, 25 k-points, bands at 80 k-points): 18 s on 16 vCPUs (Intel Xeon).", "r²SCAN single point with band energies, 2 runs (9 atoms, 25 k-points): 17 s (bands at 10 k-points) and 40 s (bands at 47 k-points) on 4 vCPUs (Intel Xeon).", "HSE06 single point with band energies (9 atoms, 15 k-points, bands at 8 k-points): 25 s on 16 vCPUs (Intel Xeon).", "r²SCAN+SOC single point with band energies (9 atoms, 25 k-points, with a search for the band edges over many further k-points): 25 s on 16 vCPUs (Intel Xeon).", "r²SCAN+SOC single point with independent-particle optics (9 atoms, 80 k-points, 640-point k-mesh for the optics, 280 bands): 11 min on 16 vCPUs (Intel Xeon).", "r²SCAN single point with independent-particle optics (9 atoms, 80 k-points, 640-point k-mesh for the optics, 140 bands): 74 s on 16 vCPUs (Intel Xeon).", "r²SCAN single point with independent-particle optics (9 atoms, 48 k-points, 140 bands, k·p interpolation between the k-points): 2.3 min on 4 vCPUs (Intel Xeon).", "Together these used 4.0 vCPU-hours."]}}